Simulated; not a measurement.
{"formula": "YSc2Rh9", "space_group": "R-3m", "property": "band gap", "method": {"name": "HSE06, without phonons or spin–orbit coupling", "program": "dft", "known_error": "In our tests HSE06 closed several narrow gaps, of up to 0.3 eV, and an optical one of 0.75 eV. A zero can also be false where the real crystal has a lower symmetry."}, "values": {"band_gap_eV": 0.0}, "structure": {"cell": {"a": 5.151, "c": 25.651}, "sites": [["Y", "3a", 0, 0, 0], ["Sc", "6c", 0, 0, 0.1398], ["Rh", "3b", 0, 0, 0.5], ["Rh", "6c", 0, 0, 0.3333], ["Rh", "18h", 0.1656, 0.8344, 0.2489]], "relaxed_in": "r²SCAN", "starting_structure": "a calculated one from the Alexandria database"}, "ground_state": {"method": "r²SCAN", "program": "dft", "energy_above_hull_meV_per_atom": 67, "band_gap_eV": 0.0, "magnetic_order": "none"}, "run_times": {"this_property": ["HSE06 single point with band energies (12 atoms, 108 k-points, bands at 9 k-points): 57 s on 16 vCPUs (AMD EPYC)."]}}